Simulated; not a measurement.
{"formula": "SbO2F", "space_group": "Cc", "property": "relaxed structure and formation energy", "method": {"name": "r²SCAN", "program": "our DFT code", "known_error": "On oxides and halides in our tests, it missed measured formation enthalpies by 0.07 eV per atom and volumes by 1% on average. Its competing phases and elements may have used one too. Put on one zero, their energies agreed within 0.13 meV per atom in nine of ten, but about one magnetic run in fifty ended in another state."}, "notes": ["A learned potential took the relaxation's first steps, and DFT finished it. No distortion of lower symmetry was looked for, except any that an order of spins or orbitals brings, so the crystal may be unstable against one.", "The values with spin–orbit coupling rest on a further run, with no atom moved. All the others leave it out. In our tests on six compounds, our DFT code and VASP differed by 0.01 eV per atom on average in the coupling's effect on the formation energy.", "The hull is built from a list of measured and predicted phases of these elements, in the same method. Most of those were relaxed by a learned potential and then loosely by DFT, which in a few left the potential's cell as it was.", "A label such as O1 counts that element's sites, in the structure's order.", "The formation energy is relative to rhombohedral Sb, O₂ molecules and F₂ molecules.", "The relaxed crystal is itself among the listed phases, one from the Materials Project.", "The gap in r²SCAN is typically 20 to 30% too narrow, by our tests."], "structure": {"cell": {"a": 8.618, "b": 5.17, "c": 5.468, "beta": 124.58}, "sites": [["Sb", "4a", 0, 0.2185, 0], ["O", "4a", 0.0665, 0.0781, 0.7489], ["O", "4a", 0.2403, 0.3804, 0.2622], ["F", "4a", 0.4315, 0.0559, 0.7495]], "relaxed_in": "r²SCAN", "before_relaxation": {"source": "a calculated one from the Materials Project", "space_group": "Cc", "cell": {"a": 8.593, "b": 5.145, "c": 5.461, "beta": 124.47}, "sites": [["Sb", "4a", 0, 0.2193, 0], ["O", "4a", 0.0685, 0.0794, 0.7496], ["O", "4a", 0.2402, 0.3838, 0.263], ["F", "4a", 0.4306, 0.0561, 0.7481]]}}, "values": {"formation_energy_eV_per_atom": -1.704, "energy_above_hull_meV_per_atom": 24, "cohesive_energy_eV_per_atom": 3.98, "band_gap_eV": 2.19, "gap_is_direct": false, "least_direct_gap_eV": 2.25, "density_g_per_cm3": 5.72, "volume_Å3_per_atom": 12.54, "magnetic_order": "none", "formation_energy_with_spin_orbit_eV_per_atom": -1.694, "band_gap_with_spin_orbit_eV": 2.19, "least_direct_gap_with_spin_orbit_eV": 2.26, "dimensions_of_bonding": 3, "is_polar": true, "nearest_neighbours_Å": {"Sb–O": 1.91, "Sb–F": 2.09}, "neighbours": {"Sb": "4 O (3 at 1.91 and 1 at 1.92 Å) and 2 F at 2.09 and 2.12 Å", "O1": "2 Sb at 1.91 Å (137° apart)", "O2": "2 Sb at 1.91 and 1.92 Å (138° apart)", "F": "2 Sb at 2.09 and 2.12 Å (144° apart)"}, "shortest_distances_of_other_pairs_Å": {"Sb–Sb": 3.55}, "lowest_mixture_of_other_formulas": [{"formula": "Sb2O5", "space_group": "C2/c", "share_of_atoms": 0.583, "formation_energy_eV_per_atom": -1.415}, {"formula": "SbOF3", "space_group": "P2_12_12_1", "share_of_atoms": 0.417, "formation_energy_eV_per_atom": -2.127, "structure_is_by_analogy": true}], "energy_above_that_mixture_meV_per_atom": 7}, "notes_on_the_results": {"notes": ["Through its 4 O and 2 F, Sb shares corners with 6 Sb (Sb–O/F–Sb 137 to 144°).", "The crystal lies 24 meV per atom above another structure of this formula, one from our own calculations in space group P2_1/c, whose strongest bonds, judged by their lengths, form layers. That structure has a formation energy of −1.728 eV per atom and 12.5 Å³ per atom, and is listed with 16 atoms in its primitive cell. On its own mesh of k-points, that structure's gap is 2.1 eV in r²SCAN.", "No moments survive from a start with parallel spins.", "The band gap is indirect, from a point near k = (0, 0.29, 0) to Γ. The least direct gap lies at Γ. Here k is in the reciprocal axes of the conventional cell."]}, "run_times": {"relaxation_and_ground_state": ["The learned potential PET-MAD, first guess at the structure, which DFT may not use (8 atoms): 10 s on 4 vCPUs (Intel Xeon).", "Our DFT code, r²SCAN single point, 2 runs (8 atoms): 5 s (60 k-points) and 9 s (100 k-points, spin-polarised) on 4 vCPUs.", "Our DFT code, r²SCAN single point (8 atoms, 392 k-points): 3 s on one H100 GPU.", "Our DFT code, r²SCAN relaxation (8 atoms, 100 k-points, 6 steps): 15 s on 4 vCPUs (Intel Xeon 6975P-C).", "Our DFT code, r²SCAN single point with band energies, 2 runs (8 atoms, 100 k-points): 5 s (bands at 13 k-points) and 15 s (bands at 151 k-points) on 4 vCPUs.", "Our DFT code, r²SCAN+SOC single point with band energies (8 atoms, 60 k-points, bands at 13 k-points): 15 s on 4 vCPUs (Intel Xeon 6975P-C).", "Together these used 4.9 vCPU-minutes and 3 s of an H100."]}}